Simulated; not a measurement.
{"formula": "Ca5Ga6O14", "space_group": "Cmc2_1", "property": "elastic stiffness", "method": {"name": "r²SCAN, from the stresses under strains of about 1% with the atoms relaxed, at 0 K", "program": "dft", "known_error": "In our tests of r²SCAN on semiconductors and insulators without moments, the bulk modulus was typically 6% from the measured one (167 crystals), and the shear modulus 4%, mostly too high (57)."}, "notes": ["The constants are the independent ones, in Voigt's notation, with x along a and y in the plane of a and b.", "The first three moduli are a polycrystal's, as Hill's means of Reuss's and Voigt's bounds, and they give the sound speeds and the Debye temperature. The hydrostatic bulk modulus is a single crystal's, in the limit of zero pressure. The minimum conductivity is Cahill's estimate of what vibrations alone would carry in the same solid fully disordered, at high temperature, and isn't the crystal's.", "An elastically stable crystal can still have unstable vibrations.", "The remaining notes are on the crystal's structure and ground state.", "The gap in r²SCAN is typically 20 to 30% too narrow, by our tests."], "structure": {"cell": {"a": 11.49, "b": 11.269, "c": 10.473}, "sites": [["Ca", "4a", 0, 0.0268, 0], ["Ca", "8b", 0.1427, 0.316, 0.0452], ["Ca", "8b", 0.1586, 0.3999, 0.4974], ["Ga", "4a", 0, 0.1997, 0.3049], ["Ga", "4a", 0, 0.4997, 0.2799], ["Ga", "8b", 0.1437, 0.1453, 0.7371], ["Ga", "8b", 0.244, 0.097, 0.2687], ["O", "4a", 0, 0.1129, 0.6723], ["O", "4a", 0, 0.2005, 0.1314], ["O", "4a", 0, 0.3534, 0.3672], ["O", "4a", 0, 0.4884, 0.1082], ["O", "8b", 0.1253, 0.1245, 0.3794], ["O", "8b", 0.1263, 0.4342, 0.8665], ["O", "8b", 0.1608, 0.1494, 0.9096], ["O", "8b", 0.2138, 0.2781, 0.6626], ["O", "8b", 0.2346, 0.028, 0.654]], "relaxed_in": "r²SCAN", "starting_structure": "a calculated one from the Materials Project"}, "values": {"bulk_modulus_GPa": 106, "shear_modulus_GPa": 41.2, "young_modulus_GPa": 109, "poisson_ratio": 0.33, "elastically_stable": true, "elastic_constants_GPa": {"C11": 180, "C12": 71.6, "C13": 69.1, "C22": 187, "C23": 62.1, "C33": 181, "C44": 47.8, "C55": 24.4, "C66": 30.9}, "density_g_per_cm3": 4.13, "hydrostatic_bulk_modulus_GPa": 106, "bulk_modulus_bounds_GPa": [106, 106], "shear_modulus_bounds_GPa": [38.7, 43.6], "universal_anisotropy_index": 0.64, "bulk_over_shear_modulus": 2.57, "young_moduli_along_x_y_z_GPa": [140, 151, 147], "linear_compressibilities_along_x_y_z_per_TPa": [3.07, 3.08, 3.29], "longitudinal_sound_speed_km_per_s": 6.24, "transverse_sound_speed_km_per_s": 3.16, "mean_sound_speed_km_per_s": 3.54, "debye_temperature_K": 442, "minimum_lattice_thermal_conductivity_W_per_m_K": 1.2}, "ground_state": {"method": "r²SCAN", "program": "dft", "energy_above_hull_meV_per_atom": 2, "magnetic_order": "none"}, "run_times": {"this_property": ["r²SCAN relaxation in a fixed cell for the elastic constants, 6 runs (50 atoms, 32 k-points, 5 steps): 2.5 to 8.1 min each on 4 vCPUs, summing to 35 min.", "r²SCAN relaxation in a fixed cell for the elastic constants (50 atoms, 32 k-points, 3 steps): 4 s on one H100 GPU.", "Together these used 2.3 vCPU-hours and 4 s of an H100."]}}